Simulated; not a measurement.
{"material": "amorphous SiO₂/largely crystalline HfO₂ with an oxide layer of 75% Th and 25% Sr", "family": "dipole layers between amorphous silica and largely crystalline hafnia", "design": {"dopant": "Sr", "codopant": "Th", "share": 75}, "added_cations_1e14_per_cm2": {"Sr": 1.81, "Th": 5.44}, "method": "Learned potentials made this structure. NEP89 quenched the two films, and PET-MAD relaxed them, and then, with every mass set to 25 u, melted the middle of the stack at 5000 K, held it at 3200 K for 4.5 ps, cooled it to 1400 K in 9 ps and then to 100 K, and relaxed it. r²SCAN at 500 eV (PAW, Γ point, dipole correction) then relaxed it for up to 12 steps, towards 0.12 eV/Å. Atoms tagged 0 stayed where the potentials put them, and those tagged 2 moved as one body. The undoped stacks' and crystalline oxides' values were calculated beforehand in the DFT code, with the same PAW files. A threshold shift is the vacuum step of a blank, which is the same stack with a layer of HfO₂, less this stack's.", "check_against_measurements": "This method missed its check: for six elements, differences between mean shifts were 0.32 V off, where 0.25 was allowed and predicting no change gives 0.44. That supports a large change's direction, and not its size. The other quantities are unchecked. Measured with Sr alone, in other stacks: the most negative of five caps of unknown dose (Kirsch et al., Applied Physics Letters, 2008), whose shifts were 0.25 to 0.6 V in size (Sivasubramani et al., VLSI Symposium 2007). No measured shift was compared for Th.", "limits": "There is no silicon channel, gate metal or fixed charge, and the layer was put at the interface by hand. The potentials have no explicit long-range electrostatics. PET-MAD's energies favour large dipoles more than r²SCAN's do, so it probably exaggerates differences between layers. The slab's free faces can set its gap. The melt's height is fixed by an assumed volume for each oxide, which the added thickness mostly repeats.", "note": "This is one small glass. Its step scatters from glass to glass by 0.6 to 1.2 V, depending on the layer, so only the mean of many is a prediction. A state's shares are as the DFT code divides it among the atoms, and another division would give other shares.", "zero_of_the_shifts": "The blank only adds HfO₂ to HfO₂, which should shift nothing, yet its vacuum step lies 0.26 ± 0.05 V from that of the stack with no layer, for an unknown cause. So the zero of these shifts is unsure by about that much, and those from the blank were mostly more negative than the measured ones.", "threshold_shift_of_all_cells_V": {"mean": -0.555, "standard_error": 0.072, "cells": 128, "mean_from_the_stack_with_no_layer": -0.291}, "r2SCAN": {"vacuum_step_hafnia_less_silica_eV": -0.897, "slab_gap_eV": 4.187, "highest_filled_state_shares": {"O": 0.96, "Si": 0.0, "Hf": 0.04, "Sr": 0.0, "Th": 0.0}, "lowest_empty_state_shares": {"O": 0.38, "Si": 0.0, "Hf": 0.6, "Sr": 0.0, "Th": 0.01}, "threshold_shift_V": -0.998, "largest_force_left_eV_per_angstrom": 0.114, "dopants": {"Sr": {"effective_coordination_number": 6.34, "oxygen_bond_angstrom": 2.586, "share_of_its_oxygens_on_Si": 0.25, "share_of_its_oxygens_on_Hf": 0.75}, "Th": {"effective_coordination_number": 5.42, "oxygen_bond_angstrom": 2.337, "share_of_its_oxygens_on_Si": 0.41, "share_of_its_oxygens_on_Hf": 0.56}}, "Si_O_Si_bridges": 40, "oxygens_on_one_Si": 16, "O_O_bonds": 0}, "structure_from_the_learned_potentials": {"cell_angstrom": [10.5, 10.5, 30.0], "elements": "O O O O Si Si O Si Si Si Si O O Si O O O O Si O O O Si O O O Si Si O Si Si Si Si O O O O Si O O O Si O Si O O O O Si O O O O O O Si Si O Si O O O O O Si O O O O Si O O Hf O O O O O O O O O O O O O O Hf O Hf O Hf O O Hf O O O O O Hf Hf O Hf O O O O O Hf O Hf Hf Hf O Hf O Hf O Hf O O O O O O Hf Hf Hf O Hf O O O Hf Hf Hf O O O O Hf Hf O O O O O O Sr Th O O O O Th O O Th O Th O Th Th O Sr", "tags": "1110011010111111010010010010010001010111011110111000001101001110101001011121111211222112221122121211212122222221122212121212111222121121211211121111111111111111111111", "positions_angstrom": [[4.455, 5.578, 12.986], [10.107, 7.657, 12.108], [2.166, 0.92, 10.102], [1.158, 9.436, 7.461], [10.282, 9.322, 8.267], [6.118, 5.614, 12.661], [4.392, 10.256, 10.896], [3.871, 9.848, 6.775], [9.661, 1.186, 12.647], [7.702, 5.45, 6.726], [3.594, 0.338, 9.614], [6.811, 6.686, 13.579], [1.998, 3.442, 10.908], [0.587, 6.392, 12.423], [3.902, 7.05, 10.948], [10.347, 1.219, 14.124], [6.388, 6.367, 6.527], [4.491, 9.021, 16.351], [8.786, 3.986, 9.119], [4.925, 8.612, 6.605], [10.29, 4.272, 9.53], [4.45, 1.598, 9.096], [5.206, 7.167, 7.288], [8.092, 4.857, 15.758], [5.641, 7.363, 8.853], [8.546, 9.056, 5.687], [3.594, 6.938, 12.555], [4.771, 2.083, 7.583], [7.656, 3.997, 5.992], [1.266, 4.613, 10.068], [1.164, 9.407, 5.849], [3.706, 4.853, 8.183], [9.131, 0.048, 6.09], [4.761, 4.976, 9.412], [3.899, 6.18, 7.247], [8.385, 2.192, 12.718], [9.299, 10.493, 7.719], [7.25, 2.865, 11.767], [6.589, 9.632, 12.266], [6.522, 4.012, 12.713], [9.624, 7.906, 7.806], [10.378, 9.142, 11.495], [2.546, 1.592, 12.702], [7.89, 6.438, 16.172], [1.34, 9.565, 12.049], [0.422, 7.996, 5.441], [9.305, 10.174, 12.177], [6.329, 6.093, 11.123], [5.157, 6.416, 10.078], [3.931, 3.467, 7.351], [6.352, 2.299, 7.451], [4.395, 0.877, 6.54], [0.125, 0.099, 5.383], [2.744, 9.601, 5.59], [2.676, 0.306, 15.956], [3.221, 9.698, 17.088], [9.46, 7.758, 6.171], [1.069, 5.904, 10.972], [7.792, 2.586, 6.797], [8.871, 6.288, 5.95], [7.906, 3.493, 10.428], [6.083, 1.739, 11.585], [10.473, 5.237, 13.347], [8.246, 1.367, 5.808], [5.49, 0.251, 11.999], [8.867, 2.793, 8.008], [7.732, 10.086, 15.511], [2.251, 5.004, 8.882], [7.91, 5.144, 8.332], [1.744, 1.898, 11.333], [3.472, 9.816, 8.363], [10.37, 9.28, 9.88], [0.028, 7.931, 16.561], [8.69, 5.991, 21.007], [1.527, 9.52, 24.614], [0.189, 6.988, 19.063], [3.002, 6.403, 20.924], [4.735, 0.402, 13.469], [4.289, 7.863, 18.935], [6.77, 6.022, 24.617], [3.334, 0.258, 18.362], [0.454, 9.303, 15.195], [1.842, 7.77, 22.797], [9.585, 9.525, 24.564], [9.581, 6.029, 24.572], [3.173, 9.303, 20.876], [6.024, 4.634, 18.274], [5.622, 0.772, 24.185], [4.372, 4.279, 22.604], [8.214, 6.026, 23.095], [8.524, 9.721, 20.879], [5.225, 7.823, 20.65], [4.372, 0.772, 22.599], [7.098, 4.274, 22.801], [9.538, 0.351, 15.883], [7.097, 0.774, 22.801], [0.436, 0.838, 17.402], [4.328, 6.032, 24.562], [7.286, 7.717, 19.771], [5.744, 9.872, 20.434], [5.626, 4.274, 24.189], [4.007, 0.657, 20.297], [7.096, 7.774, 22.803], [7.419, 5.655, 19.384], [1.845, 0.772, 22.797], [9.624, 0.774, 22.611], [9.584, 2.524, 24.566], [6.771, 9.524, 24.617], [1.842, 4.276, 22.791], [2.96, 9.522, 23.081], [4.329, 9.525, 24.554], [10.08, 0.195, 19.13], [2.248, 7.785, 19.561], [0.379, 0.772, 24.192], [9.623, 4.276, 22.612], [5.622, 7.773, 24.189], [9.428, 9.275, 17.554], [0.38, 4.273, 24.192], [3.351, 3.176, 18.133], [0.377, 7.771, 24.195], [0.526, 9.14, 20.051], [1.526, 6.019, 24.615], [3.132, 2.36, 20.953], [1.527, 2.526, 24.608], [1.217, 4.322, 20.056], [8.261, 6.541, 17.752], [0.684, 5.144, 18.295], [2.962, 6.024, 23.084], [8.212, 9.524, 23.093], [4.329, 2.524, 24.553], [9.963, 3.538, 20.608], [6.771, 2.523, 24.613], [6.437, 7.182, 16.131], [2.362, 2.932, 15.271], [8.214, 2.523, 23.091], [9.346, 7.883, 20.484], [2.961, 2.525, 23.079], [5.702, 5.85, 20.552], [8.136, 2.574, 21.028], [9.624, 7.771, 22.611], [2.049, 8.57, 17.47], [2.147, 2.075, 17.085], [7.172, 0.906, 20.432], [4.371, 7.772, 22.601], [8.092, 0.768, 18.695], [9.147, 4.365, 19.0], [8.79, 2.259, 16.003], [0.125, 1.787, 20.067], [2.544, 5.918, 18.42], [4.298, 6.282, 16.761], [6.353, 8.795, 14.312], [5.383, 1.751, 15.784], [4.105, 8.219, 13.416], [0.144, 1.804, 11.53], [8.929, 7.416, 15.403], [6.713, 3.079, 16.815], [5.556, 1.866, 19.758], [0.462, 5.918, 16.354], [10.196, 3.961, 15.175], [5.264, 4.304, 15.482], [2.452, 9.983, 13.816], [0.63, 3.44, 17.157], [3.786, 4.35, 19.99], [4.322, 2.834, 14.226], [2.04, 6.886, 13.06], [6.823, 9.138, 17.794]]}, "structure_after_r2SCAN": {"cell_angstrom": [10.5, 10.5, 30.0], "elements": "O O O O Si Si O Si Si Si Si O O Si O O O O Si O O O Si O O O Si Si O Si Si Si Si O O O O Si O O O Si O Si O O O O Si O O O O O O Si Si O Si O O O O O Si O O O O Si O O Hf O O O O O O O O O O O O O O Hf O Hf O Hf O O Hf O O O O O Hf Hf O Hf O O O O O Hf O Hf Hf Hf O Hf O Hf O Hf O O O O O O Hf Hf Hf O Hf O O O Hf Hf Hf O O O O Hf Hf O O O O O O Sr Th O O O O Th O O Th O Th O Th Th O Sr", "tags": "1110011010111111010010010010010001010111011110111000001101001110101001011121111211222112221122121211212122222221122212121212111222121121211211121111111111111111111111", "positions_angstrom": [[4.65, 5.624, 13.018], [10.242, 7.68, 12.147], [2.171, 0.957, 10.059], [1.158, 9.436, 7.461], [10.282, 9.322, 8.267], [6.3, 5.684, 12.644], [4.414, 10.296, 10.895], [3.871, 9.848, 6.775], [9.763, 1.188, 12.64], [7.702, 5.45, 6.726], [3.591, 0.344, 9.609], [7.001, 6.796, 13.504], [2.001, 3.491, 10.904], [0.744, 6.43, 12.419], [4.027, 7.084, 10.996], [10.558, 1.262, 14.054], [6.388, 6.367, 6.527], [5.1, 9.286, 16.185], [8.786, 3.986, 9.119], [4.925, 8.612, 6.605], [10.279, 4.328, 9.54], [4.45, 1.598, 9.096], [5.206, 7.167, 7.288], [8.519, 5.02, 15.725], [5.641, 7.363, 8.853], [8.546, 9.056, 5.687], [3.766, 6.981, 12.608], [4.771, 2.083, 7.583], [7.656, 3.997, 5.992], [1.264, 4.657, 10.07], [1.164, 9.407, 5.849], [3.706, 4.853, 8.183], [9.131, 0.048, 6.09], [4.768, 4.981, 9.412], [3.899, 6.18, 7.247], [8.416, 2.102, 12.689], [9.299, 10.493, 7.719], [7.333, 2.88, 11.773], [6.723, 9.76, 12.124], [6.716, 4.078, 12.731], [9.624, 7.906, 7.806], [10.506, 9.147, 11.492], [2.657, 1.637, 12.632], [8.415, 6.621, 16.047], [1.488, 9.577, 11.958], [0.422, 7.996, 5.441], [9.441, 10.156, 12.222], [6.434, 6.07, 11.071], [5.214, 6.404, 10.081], [3.931, 3.467, 7.351], [6.352, 2.299, 7.451], [4.395, 0.877, 6.54], [0.125, 0.099, 5.383], [2.744, 9.601, 5.59], [3.208, 0.541, 15.806], [3.814, 9.952, 16.907], [9.46, 7.758, 6.171], [1.158, 5.982, 10.935], [7.792, 2.586, 6.797], [8.871, 6.288, 5.95], [7.942, 3.481, 10.421], [6.058, 1.873, 11.587], [10.67, 5.226, 13.3], [8.246, 1.367, 5.808], [5.56, 0.321, 11.93], [8.867, 2.793, 8.008], [8.15, 10.2, 15.44], [2.251, 5.004, 8.882], [7.91, 5.144, 8.332], [1.793, 1.94, 11.305], [3.472, 9.816, 8.363], [10.384, 9.276, 9.876], [0.433, 8.039, 16.566], [9.364, 6.29, 20.852], [2.222, 9.805, 24.457], [0.832, 7.276, 18.826], [3.719, 6.704, 20.761], [4.894, 0.447, 13.426], [4.987, 8.144, 18.782], [7.464, 6.307, 24.46], [3.953, 0.494, 18.197], [0.882, 9.469, 15.224], [2.536, 8.055, 22.64], [10.28, 9.81, 24.408], [10.276, 6.314, 24.415], [3.834, 9.592, 20.71], [6.606, 4.929, 18.189], [6.317, 1.058, 24.029], [5.067, 4.565, 22.447], [8.909, 6.311, 22.938], [9.202, 10.013, 20.7], [5.904, 8.072, 20.515], [5.066, 1.058, 22.442], [7.792, 4.56, 22.644], [9.906, 0.505, 15.897], [7.791, 1.059, 22.644], [0.982, 1.018, 17.289], [5.022, 6.317, 24.405], [7.925, 7.975, 19.624], [6.401, 10.159, 20.308], [6.321, 4.559, 24.032], [4.679, 0.924, 20.122], [7.791, 8.059, 22.647], [8.077, 5.92, 19.243], [2.54, 1.058, 22.64], [10.319, 1.059, 22.454], [10.278, 2.809, 24.409], [7.465, 9.809, 24.46], [2.537, 4.561, 22.635], [3.654, 9.807, 22.924], [5.024, 9.81, 24.397], [10.702, 0.443, 19.05], [2.94, 8.079, 19.39], [1.074, 1.057, 24.035], [10.318, 4.561, 22.455], [6.316, 8.058, 24.033], [9.913, 9.469, 17.556], [1.075, 4.558, 24.036], [3.986, 3.377, 17.97], [1.072, 8.056, 24.038], [1.202, 9.384, 19.921], [2.221, 6.304, 24.458], [3.86, 2.638, 20.789], [2.221, 2.811, 24.451], [1.884, 4.603, 19.968], [8.931, 6.806, 17.593], [1.375, 5.396, 18.199], [3.657, 6.309, 22.927], [8.907, 9.809, 22.936], [5.024, 2.81, 24.396], [10.637, 3.799, 20.464], [7.465, 2.809, 24.456], [6.983, 7.392, 16.052], [2.686, 3.109, 15.192], [8.909, 2.809, 22.935], [10.003, 8.167, 20.31], [3.656, 2.81, 22.922], [6.399, 6.113, 20.464], [8.792, 2.849, 20.867], [10.319, 8.056, 22.454], [2.706, 8.786, 17.319], [2.668, 2.266, 17.036], [7.825, 1.187, 20.258], [5.066, 8.057, 22.444], [8.733, 1.05, 18.536], [9.807, 4.66, 18.895], [9.214, 2.438, 16.004], [0.823, 2.054, 19.904], [3.234, 6.156, 18.287], [4.798, 6.508, 16.503], [6.655, 8.968, 14.227], [5.868, 1.84, 15.62], [4.296, 8.237, 13.488], [0.191, 1.824, 11.492], [9.48, 7.539, 15.247], [7.061, 3.227, 16.772], [6.231, 2.109, 19.451], [1.038, 6.071, 16.253], [10.671, 4.086, 15.228], [5.61, 4.377, 15.45], [2.604, 10.062, 13.746], [1.189, 3.629, 17.211], [4.495, 4.633, 19.807], [4.659, 2.873, 14.17], [2.204, 6.902, 13.06], [7.295, 9.359, 17.691]]}, "run_times": ["melt and quench of 2 cells with the learned potential PET-MAD, 64 runs (166 atoms): 2,112 to 5,669 s each on 4 vCPUs (AMD EPYC, Intel Xeon).", "r²SCAN relaxation, 128 runs (166 atoms): 172 to 1,540 s each on 16 vCPUs (AMD EPYC, Intel Xeon).", "HSE06 single point, 4 runs (166 atoms): 456 to 964 s each on 16 vCPUs (AMD EPYC, Intel Xeon)."]}